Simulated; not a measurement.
{"step": "CHOH* → COH* + H*", "face": "Ir(111)", "about": "Part of a network of reactions for the thermal atomic layer deposition of Ir on itself. The slab was cut from the crystal at rev-vdW-DF2's lattice (a = 3.859 Å), and is 11.1 Å thick, with its lowest 67% of atoms held. In rev-vdW-DF2's tests of this slab with Cl, CO and an adatom, a finer k-mesh than the energies' moved an energy of adsorption by up to 0.02 eV (1.0%), a wider cell (where the site was the same) by 0.05 eV (2.3%), and more held layers by 0.06 eV (2.9%), where the percentages are of those energies' mean size.", "method": "Plane-wave PAW DFT in our DFT code. rev-vdW-DF2 made the structures and vibrations, from starts that learned potentials proposed, and r²SCAN+rVV10, optB88-vdW and RPBE are single points on those structures. optB88-vdW is close kin to rev-vdW-DF2, so their agreement shows little, and RPBE has no dispersion, so it binds large fragments too weakly. A star marks what is adsorbed. Each fragment is alone in its cell on a clean face, where a film that grows is crowded and rough. Energies are electronic, with no zero-point energy unless they say so. The slab is Ir96, with its lowest 64 atoms held, in a cell of 1.03 nm² by 27.5 Å, with a dipole correction. Its k-mesh is 2×2 shifted for structures and 3×3 shifted for energies, which are extrapolated from a Gaussian smearing of 0.2 eV. Each energy had a search for lower electronic states. rev-vdW-DF2's also tested for a magnet, and the other methods have spin only where it found one. Wavenumbers are with the slab held still, so by the reduced mass the stretch of a bond to one of its atoms is too low, by up to about half where that atom is much the lighter. Reactants and products are each at their lowest found, and apart, from runs that aren't among those timed here. Atoms count as bonded within 1.22 times the sum of their covalent radii plus 0.1 Å, and hollows of different stacking aren't told apart.", "search": "The learned potential PET-MAD began 18 scans and 40 guesses with the bonds half made, and refined the lowest, which it also tried at 24 other places. DFT tried 3 of the lowest paths, and a lower one may exist. Moves between sites and conformers are taken to be faster than the step. One calculator jumped between all these structures, which is the likely cause of any warning on its trajectory's energy.", "known_errors": ["Against 15 barriers of small molecules on Ru, Rh, Ir and NiAl, derived from measurements (three are those of functionals that match molecular beams, one of them RPBE), the mean absolute error was 0.41 eV (46% of the mean size) in rev-vdW-DF2, 0.50 (55%) in r²SCAN+rVV10, 0.35 (39%) in optB88-vdW and 0.16 (18%) in RPBE. On average rev-vdW-DF2 put the 7 from the gas 0.56 eV (77%) too low, the 5 splittings on the surface 0.29 eV (31%) too low and the 3 recombinations 0.28 eV (22%) too high. In rev-vdW-DF2, 29 differences between them of over 0.2 eV (0.87 on average) were 58% off, and 86% had the right sign. So rev-vdW-DF2 missed our pass mark (0.2 eV and 25%, with differences under 50% off and 85% right in sign). RPBE met it. Trends between faces are barely tested. No measured case had a halogen, a precursor or a large ligand, or was on Mo or a silicide.", "A random 162 steps were searched again on PET-MAD alone, about three times as hard and from another seed. In rev-vdW-DF2 its top was over 0.1 eV lower (about 14% of a typical barrier) in 24, and that much higher in 11. Only 10 of the lower ones were converged saddles that lead to the products, and those were at most 0.5 eV lower.", "As a test of the program alone, VASP made r²SCAN+rVV10 single points on the same structures for 1099 steps of smaller fragments without spin. Its barriers differed from our DFT code's by a mean 0.004 eV (0.6% of their mean size), and by at most 0.03."], "outcome": "The top is a saddle that was converged on DFT's forces, with a negative curvature along its mode. DFT relaxations from its two sides gave the structures before and after it. Those could stop at 0.05 eV/Å, so either may be a shelf and no true minimum.", "top_above_the_reactants_eV": {"rev-vdW-DF2": 0.34, "r²SCAN+rVV10": 0.32, "optB88-vdW": 0.43, "RPBE": 0.46, "range": "0.14 eV, 36% of their mean size (0.11 eV without RPBE)"}, "reaction_energy_eV": {"rev-vdW-DF2": -0.67, "r²SCAN+rVV10": -0.77, "optB88-vdW": -0.56, "RPBE": -0.52, "range": "0.25 eV, 40% of their mean size (0.21 eV without RPBE)", "signs": "agree"}, "rates": {"about": "By transition-state theory, at kT/h over the highest in free energy of the top and the two sides, with no tunnelling, diffusion or count of equivalent paths. Where two fragments meet, a constant is per site, and is to be multiplied by both coverages. The adsorbate's atoms vibrate harmonically on a rigid slab, with imaginary modes and those under 50 cm⁻¹ raised to that, which understates the entropy of what is loosely bound.", "°C": [200, 300, 400], "forward": {"rev-vdW-DF2_zero_point_change_to_the_top_eV": -0.08, "rev-vdW-DF2_prefactor_over_the_top_at_300_°C_per_s": "1.0e+12", "log10_rate_constant_per_s": {"rev-vdW-DF2": [9.2, 9.8, 10.1], "r²SCAN+rVV10": [9.4, 9.9, 10.2], "optB88-vdW": [8.3, 9.0, 9.5], "RPBE": [8.0, 8.7, 9.3], "range": [1.4, 1.2, 0.9], "range_without_RPBE": [1.1, 0.9, 0.7]}}, "backward": {"rev-vdW-DF2_zero_point_change_to_the_top_eV": 0.06, "rev-vdW-DF2_prefactor_over_the_top_at_300_°C_per_s": "1.8e+12", "log10_rate_constant_per_s": {"rev-vdW-DF2": [1.0, 2.9, 4.3], "r²SCAN+rVV10": [0.1, 2.2, 3.6], "optB88-vdW": [1.2, 3.1, 4.4], "RPBE": [1.3, 3.2, 4.5], "range": [1.2, 1.0, 0.9], "range_without_RPBE": [1.1, 0.9, 0.8]}}}, "in_rev-vdW-DF2": {"apart": {"CHOH*": "C to 1 Ir", "COH*": "C to 3 Ir", "H*": "H to 1 Ir"}, "along_the_path": {"before": {"eV_against_the_top_on_the_structures_mesh": -0.16, "parting_C1–H2_Å": 1.1, "bonded": "C to 2 Ir"}, "top": {"eV_against_the_top_on_the_structures_mesh": 0.0, "parting_C1–H2_Å": 1.19, "bonded": "C to 3 Ir; H to 1 Ir"}, "after": {"eV_against_the_top_on_the_structures_mesh": -0.91, "parting_C1–H2_Å": 2.38, "bonded": "C to 3 Ir; H to 1 Ir"}}, "at_the_top": {"bonds_to_the_slab_Å": {"C1–Ir(s)": [2.07, 2.07, 2.44], "H2–Ir(s)": [1.93]}, "own_bonds_Å": {"C1–H2": 1.19, "C1–O3": 1.36, "O3–H4": 0.98}, "bader_charge_e": -0.14, "bader_charges_e": {"C1": 0.32, "H2": 0.01, "O3": -1.03, "H4": 0.57}, "work_function_eV": {"clean": 5.75, "with_it": 5.53}, "d_band_centre_of_the_bonded_atoms_when_clean_eV": -2.13, "largest_move_of_a_slab_atom_Å": 0.1, "wavenumbers_cm-1": "71i 131 288 309 349 458 731 1081 1182 1451 2018 3519", "structure_Å": "C1 0.00 0.00 1.55; H2 -1.01 0.58 1.81; O3 0.47 -0.27 2.80; H4 1.32 -0.76 2.71; Ir(s) -0.22 -1.45 0.09; Ir(s) -1.65 0.95 0.03; Ir(s) 1.15 0.91 0.09"}}, "run_times": ["a search for a fragment's poses with the learned potential PET-MAD (100 atoms): 173 s on 16 vCPUs (AMD EPYC).", "a search for a step's saddles with the learned potential PET-MAD (100 atoms): 926 s on 16 vCPUs (AMD EPYC).", "rev-vdW-DF2 search for a saddle and its ends in our DFT code, with the learned potential PET-MAD choosing the steps (100 atoms): 743 s on 16 vCPUs (AMD EPYC).", "rev-vdW-DF2 relaxation of a slab in our DFT code (96 atoms): 58 s on 16 vCPUs (AMD EPYC).", "rev-vdW-DF2 single point on a slab in our DFT code, with a search for lower electronic states, 3 runs (96 to 100 atoms): 30 to 457 s each on 16 vCPUs (AMD EPYC).", "r²SCAN+rVV10 single point on a slab in our DFT code, with a search for lower electronic states, 2 runs (96 to 100 atoms): 206 to 220 s each on 16 vCPUs (AMD EPYC).", "optB88-vdW single point on a slab in our DFT code, with a search for lower electronic states, 2 runs (96 to 100 atoms): 52 to 76 s each on 16 vCPUs (AMD EPYC).", "RPBE single point on a slab in our DFT code, with a search for lower electronic states, 2 runs (96 to 100 atoms): 39 to 51 s each on 16 vCPUs (AMD EPYC).", "rev-vdW-DF2 force constants of an adsorbate by finite differences in our DFT code (100 atoms): 470 s on 16 vCPUs (AMD EPYC)."]}